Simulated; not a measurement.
{"formula": "Sc8Ni2Ru", "space_group": "C2/m", "property": "relaxed structure and formation energy", "method": {"name": "r²SCAN", "program": "dft", "known_error": "On alloys and other crystals with few anions or none in our tests, it missed measured formation enthalpies by 0.05 eV per atom and volumes by 1.5% on average. Its competing phases and elements may have used any of our builds. Put on one zero, their energies agreed within 0.13 meV per atom in nine of ten, but about one magnetic run in fifty ended in another state."}, "notes": ["A learned potential took the relaxation's first steps, and DFT finished it. No distortion of lower symmetry was looked for, except any that an order of spins or orbitals brings, so the crystal may be unstable against one.", "The hull is built from a list of measured and predicted phases of these elements, in the same method. Most of those were relaxed by a learned potential and then loosely by DFT, which in a few left the potential's cell as it was.", "In our tests the cohesive energies of 22 transition metals missed by 0.4 eV per atom on average, and a compound carries its elements' errors in proportion.", "The states at the Fermi level are averaged over about 0.1 eV.", "A label such as Sc1 counts that element's sites, in the structure's order.", "The formation energy is relative to hcp Sc (ferromagnetic in r²SCAN, unlike the real metal; the moments lower that metal by about 40 meV per Sc atom), ferromagnetic fcc Ni and hcp Ru.", "Our list of phases has no other structure of this formula, so none was compared."], "values": {"formation_energy_eV_per_atom": -0.328, "energy_above_hull_meV_per_atom": 0, "cohesive_energy_eV_per_atom": 4.68, "band_gap_eV": 0.0, "states_at_fermi_level_per_eV_per_atom": 1.1, "unenhanced_sommerfeld_coefficient_mJ_per_K2_per_mol_of_atoms": 2.59, "density_g_per_cm3": 4.44, "volume_Å3_per_atom": 19.65, "magnetic_order": "none", "dimensions_of_bonding": 3, "is_polar": false, "nearest_neighbours_Å": {"Sc–Ni": 2.48, "Sc–Ru": 2.74}, "neighbours": {"Sc1": "1 Ru at 2.74 Å, 2 Ni at 2.88 Å and 10 Sc at 3.08 to 3.53 Å", "Sc2": "3 Ni (1 at 2.55 and 2 at 2.95 Å), 1 Ru at 2.74 Å and 9 Sc at 3.08 to 3.53 Å", "Sc3": "3 Ni (1 at 2.48 and 2 at 3.02 Å) and 10 Sc at 3.08 to 3.43 Å", "Sc4": "1 Ni at 2.60 Å, 2 Ru at 2.80 Å and 10 Sc at 3.07 to 3.51 Å", "Ni": "9 Sc at 2.48 to 3.02 Å", "Ru": "8 Sc (4 at 2.74 and 4 at 2.80 Å) [cube]"}, "lowest_mixture_of_other_formulas": [{"formula": "Sc3Ni", "space_group": "Pnma", "share_of_atoms": 0.455, "formation_energy_eV_per_atom": -0.257, "structure_is_by_analogy": true}, {"formula": "Sc11Ru4", "space_group": "Fm-3m", "share_of_atoms": 0.341, "formation_energy_eV_per_atom": -0.411, "structure_is_from": "the Materials Project"}, {"formula": "Sc2Ni", "space_group": "Pnma", "share_of_atoms": 0.204, "formation_energy_eV_per_atom": -0.337, "structure_is_by_analogy": true}], "energy_above_that_mixture_meV_per_atom": -2}, "structure": {"cell": {"a": 15.667, "b": 4.671, "c": 6.234, "beta": 108.64}, "sites": [["Sc", "4i", 0.0971, 0, 0.4515], ["Sc", "4i", 0.1709, 0, 0.9728], ["Sc", "4i", 0.3046, 0, 0.6917], ["Sc", "4i", 0.4667, 0, 0.2067], ["Ni", "4i", 0.3171, 0, 0.3047], ["Ru", "2a", 0, 0, 0]], "relaxed_in": "r²SCAN", "before_relaxation": {"source": "a calculated one from the Alexandria database", "space_group": "C2/m", "cell": {"a": 15.709, "b": 4.681, "c": 6.27, "beta": 108.58}, "sites": [["Sc", "4i", 0.0963, 0, 0.4515], ["Sc", "4i", 0.1704, 0, 0.972], ["Sc", "4i", 0.3044, 0, 0.6922], ["Sc", "4i", 0.4674, 0, 0.2075], ["Ni", "4i", 0.317, 0, 0.3038], ["Ru", "2a", 0, 0, 0]]}}, "notes_on_the_results": {"notes": ["The relaxed crystal is itself among the listed phases, one from Alexandria.", "No lower state came from starting with parallel or opposed spins."]}, "run_times": {"relaxation_and_ground_state": ["The learned potential PET-OMat, first guess at the structure, which DFT may not use (11 atoms): 10 s on 4 vCPUs (AMD EPYC).", "r²SCAN single point, 2 runs (11 atoms): 15 s (160 k-points, light settings) and 34 s (48 k-points, spin-polarised) on 4 vCPUs (AMD EPYC).", "r²SCAN single point, 22 runs (11 atoms): from 11 s to 24 s (both of those: 160 k-points, spin-polarised, light settings) on 16 vCPUs (AMD EPYC), summing to 5.4 min.", "r²SCAN relaxation (11 atoms, 200 k-points, 5 steps): 17 s on 16 vCPUs (AMD EPYC).", "r²SCAN single point with band energies (11 atoms, 243 k-points, bands at 338 k-points): 23 s on 16 vCPUs (AMD EPYC).", "Together these used 1.7 vCPU-hours."]}}